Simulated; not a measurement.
{"molecule": "ZrCl4(SMe2)", "what": "The cross section and rate for the ionisation of tetrachloro(dimethyl sulfide)zirconium by electrons, with its polarisability, in the gas", "formula": "C2H6Cl4SZr", "ligands": {"SMe2": "dimethyl sulfide"}, "about": "Each species is calculated as one molecule in vacuum, in its lowest form found. Molecules are chosen to fill series, and some have never been made.", "series": ["The ions of MCl4(SMe2), in the gas", "The ions of Zr(SMe2)X4, in the gas", "The ions of ZrCl4L (L neutral), in the gas"], "method": {"structure": "The lowest form found of the neutral, a singlet, from starts that the learned potential OrbMol-v2 proposed. It was relaxed in ωB97X-D3(BJ), in PySCF.", "cross_section": "The binary-encounter-Bethe (BEB) model of Kim and Rudd (Phys. Rev. A 50, 3954), a formula with no fitted constant, on the binding and kinetic energies of Hartree–Fock orbitals from PySCF 2.15.1. Those are in def2-TZVP. The level with the largest share (95%) of the orbital that ωB97X-D3(BJ)'s ion lacks is moved to ωB97M-V's vertical ionisation energy, as is any that lies above that, and the others keep Hartree–Fock's energies, which are often too deep. The rates depend strongly on those levels, so they're rougher than the peak. It's the total over all the ions that a collision gives, but leaves out excitation followed by autoionisation. Orbitals of like energies are listed together. Atoms beyond Ne have that basis uncontracted, and SBKJC core potentials, after Huo and Kim (Chem. Phys. Lett. 319, 576). Ionisation from those cores is left out.", "on_G₀W₀'s_levels": "The same sum, on ωB97X-D3(BJ)'s orbitals in that basis, with their binding energies from PySCF's G₀W₀ (density-fitted, by analytic continuation), and with no level moved. Each estimates a band of the photoelectron spectrum, without spin–orbit coupling, though beyond about 20 eV a real band often breaks up into satellites. Levels that DFT puts deeper than 40 eV only keep DFT's energies, and are marked so. A level's make-up is Löwdin's, in the free atoms' orbitals.", "dipole_and_polarisability": "ωB97M-V without its VV10 term, in PySCF, with all electrons in x2c-TZVPPall and diffuse functions. The polarisability is the electronic part alone, from the dipole in small static fields."}, "checks_against_measurements": ["On 1 measured peak cross section of a transition metal's compound, BEB on Hartree–Fock's levels is off by 0.30 Å² (2.0%), but that is too few to judge. BEB on G₀W₀'s levels is off by 9.7%.", "The rates, and the cross sections away from the peak, aren't checked.", "On 23 measured first photoelectron bands of transition metals' compounds (mostly closed shells), G₀W₀ is off by a mean of 0.25 eV (2.6%) and at most 0.7 eV, which passes the limit of 5% that was set beforehand. Their deeper levels aren't checked.", "On 16 measured polarisabilities (of hydrides, halides, three metallocenes and OsO4), ωB97M-V is off by a mean of 0.31 Å³ (3.6%), which passes the limit of 6% that was set beforehand, as do its trends. It had no case like this one, so this counts as unchecked."], "vertical_ionisation_energy_eV": {"ωB97M-V": 10.0, "PBE0-D3(BJ)": 9.7, "r²SCAN-D4": 9.48, "B2GP-PLYP-D3(BJ)": 9.93}, "Hartree–Fock_orbitals_[binding_eV,kinetic_eV,electrons]": [[11.0, 23.5, 2, "moved to the ionisation energy"], [12.1, 24.0, 4], [12.5, 24.1, 4], [13.1, 22.9, 4], [13.6, 22.9, 6], [14.2, 25.5, 6], [14.6, 23.3, 2], [14.8, 28.8, 2], [16.4, 27.0, 2], [16.9, 25.7, 2], [17.6, 23.2, 4], [23.3, 25.5, 2], [26.9, 34.0, 2], [29.0, 16.3, 6], [29.4, 15.4, 2], [30.5, 21.0, 2], [43.8, 40.5, 6], [71.3, 27.9, 2], [307.2, 435.9, 4]], "BEB_cross_section_Å²": {"10 eV": 0.000541, "12 eV": 0.32, "15 eV": 2.61, "20 eV": 8.52, "30 eV": 16.5, "50 eV": 23.0, "70 eV": 24.3, "100 eV": 23.5, "200 eV": 18.4, "500 eV": 10.6, "1000 eV": 6.39}, "its_peak": {"eV": 72, "Å²": 24.3}, "BEB_rate_coefficient_for_Maxwellian_electrons_m³_per_s": {"kT = 2 eV": {"value": 3.8e-16, "with_the_methods'_highest_and_lowest_ionisation_energies": [3.8e-16, 4.4e-16]}, "kT = 3 eV": {"value": 3.8e-15, "with_the_methods'_highest_and_lowest_ionisation_energies": [3.8e-15, 4.1e-15]}, "kT = 5 eV": {"value": 2.9e-14, "with_the_methods'_highest_and_lowest_ionisation_energies": [2.9e-14, 3e-14]}, "kT = 10 eV": {"value": 1.6e-13, "with_the_methods'_highest_and_lowest_ionisation_energies": [1.6e-13, 1.7e-13]}}, "on_G₀W₀'s_levels": {"G₀W₀_levels_[binding_eV,kinetic_eV,electrons,make-up]": [[10.3, 24.0, 2, "66% S 3p, 20% Cl 3p"], [11.2, 24.4, 4, "98% Cl 3p"], [11.6, 24.5, 4, "80% Cl 3p"], [12.1, 23.4, 4, "94% Cl 3p"], [12.5, 23.3, 6, "79% Cl 3p"], [13.0, 25.9, 4, "77% Cl 3p"], [13.2, 25.6, 2, "59% Cl 3p"], [13.5, 23.7, 2, "55% Cl 3p"], [13.9, 29.6, 2, "54% C 2p, 22% H 1s"], [15.3, 27.4, 2, "60% C 2p, 35% H 1s"], [15.7, 25.9, 2, "53% C 2p, 24% H 1s"], [16.3, 23.3, 4, "54% C 2p, 26% H 1s"], [20.7, 26.7, 2, "29% S 3s, 24% H 1s"], [23.8, 34.9, 2, "52% C 2s, 34% H 1s"], [24.1, 16.3, 6, "91% Cl 3s"], [24.5, 15.4, 2, "83% Cl 3s"], [26.2, 20.9, 2, "37% S 3s, 30% C 2s"], [38.5, 40.4, 6, "97% Zr 4p"], [62.7, 27.9, 2, "98% Zr 4s", "DFT's"], [281.1, 435.5, 4, "99% C 1s", "DFT's"]], "BEB_cross_section_Å²": {"12 eV": 0.515, "15 eV": 4.18, "20 eV": 11.0, "30 eV": 20.1, "50 eV": 26.9, "70 eV": 28.0, "100 eV": 26.8, "200 eV": 20.6, "500 eV": 11.8, "1000 eV": 7.08}, "its_peak": {"eV": 68, "Å²": 28.0}, "BEB_rate_coefficient_for_Maxwellian_electrons_m³_per_s": {"kT = 2 eV": 5.6e-16, "kT = 3 eV": 5.3e-15, "kT = 5 eV": 3.8e-14, "kT = 10 eV": 2e-13}, "agreement": "Its first level, at 10.26 eV, is 3% above ωB97M-V's vertical ionisation energy. Its peak is 15% above that on Hartree–Fock's levels, and its rate at kT = 3 eV is 40% above theirs."}, "in_ωB97M-V": {"dipole_moment_D": 5.43, "mean_polarisability_Å³": 21.5}, "atoms_in_ωB97X-D3(BJ)_Å": "Zr 0.000 0.000 0.000; Cl 0.813 -2.066 0.730; Cl -1.969 -0.730 -1.051; Cl 1.850 0.690 -1.271; Cl -0.269 1.058 2.078; C 0.100 3.664 -0.333; S -0.940 2.375 -1.022; C -2.488 2.706 -0.178; H 1.108 3.519 -0.743; H -0.283 4.646 -0.641; H 0.131 3.587 0.763; H -2.873 3.685 -0.492; H -2.344 2.676 0.911; H -3.193 1.920 -0.479", "run_times": ["ωB97X-D3(BJ) relaxations of a neutral species, with its vibrations, and its single points in four functionals and with spin–orbit coupling, and its ions at that structure, its Hartree–Fock orbitals and its dipole in small fields, in PySCF (14 atoms): 1,665 s on 8 vCPUs (AMD EPYC).", "ωB97X-D3(BJ) single points of a neutral and its cation, with the neutral's Hartree–Fock orbitals and G0W0 levels, in PySCF (14 atoms): 229 s on 8 vCPUs (Intel Xeon)."]}